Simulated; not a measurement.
{"formula": "PmMnOSe2", "space_group": "P4/nmm", "property": "magnetic ground state among collinear orders", "method": {"name": "r²SCAN", "program": "our DFT code", "known_error": "On metals of V to Ni other than oxides and halides in our tests, it told rightly whether a magnet has a net moment or is an antiferromagnet in 82 of 96, made strong magnets' net moments 14% too large on average, and gave moments to 13 of 22 that have no magnetic order. Its competing phases and elements may have used any of our builds. Put on one zero, their energies agreed within 0.13 meV per atom in nine of ten, but about one magnetic run in fifty ended in another state."}, "notes": ["The moments are spins alone, and a site's is that within a sphere whose radius is about 0.4 of its atom's shortest bond.", "A label such as Se1 counts that element's sites, in the structure's order.", "The polarisation is averaged over about 0.1 eV.", "Pm is calculated as trivalent, with its 4f electrons held in the core, so their moment and levels are left out. Its PAW file is pslibrary's, regenerated with an added f projector that was set by agreement with VASP.", "Without a U, r²SCAN can turn an insulating sulfide or selenide with moments into a metal, as r²SCAN did GaV₄S₈ in our tests, though most such metals had no gap in HSE06 either.", "r²SCAN can give a metal moments that are too large, or that the real one lacks, and can choose the wrong order."], "caution": "Some of these results are doubtful; see the notes after them.", "values": {"magnetic_order_without_4f_moments": "ferromagnetic", "kind_of_order_is_decided_in_this_method": false, "net_moment_without_4f_moments_μB_per_formula_unit": 4.0, "magnetisation_without_4f_moments_T": 0.46, "site_moments_without_4f_moments_μB": {"Mn": 3.94, "Se1": -0.14, "Se2": -0.09}, "spin_polarisation_at_fermi_level_percent_without_4f_moments": 100, "whole_band_gap_of_the_insulating_spin_eV": 0.74, "list_of_orders": [{"order": "parallel spins", "energy_meV_per_magnetic_atom": 0}, {"order": "spins opposed in none of the Mn–Mn pairs at 3.88 Å, none at 5.53 Å and all at 10.85 Å", "energy_meV_per_magnetic_atom": 2.3}, {"order": "spins opposed in all of the Mn–Mn pairs at 3.88 Å, none at 5.53 Å and none at 10.85 Å", "energy_meV_per_magnetic_atom": 38}, {"order": "spins opposed in all of the Mn–Mn pairs at 3.88 Å, none at 5.53 Å and all at 10.85 Å", "energy_meV_per_magnetic_atom": 43}, {"order": "spins opposed in half of the Mn–Mn pairs at 3.88 Å, all at 5.53 Å and half at 10.85 Å", "energy_meV_per_magnetic_atom": 197}]}, "structure": {"origin_choice": 2, "cell": {"a": 3.91, "c": 13.216}, "sites": [["Pm", "2c", 0.25, 0.25, 0.0922], ["Mn", "2c", 0.25, 0.25, 0.6032], ["O", "2a", 0.75, 0.25, 0], ["Se", "2c", 0.25, 0.25, 0.4123], ["Se", "2c", 0.25, 0.25, 0.784]], "relaxed_in": "r²SCAN", "starting_structure": "a calculated one from the Alexandria database"}, "ground_state": {"method": "r²SCAN", "program": "our DFT code", "energy_above_hull_meV_per_atom": 57}, "notes_on_the_results": {"notes": ["By their coarse meshes of k-points, the list's energies can be several meV off.", "The magnetic order is undecided, since the lowest states are too close to rank with confidence. One of them has opposed spins and no net moment, and the values are for another. The pairs that Se bridges at over 140° are Mn–Se–Mn at 5.53 Å (172°).", "This is the lowest state found from seven collinear starts. The list's distances and energies, per Mn, are from rougher runs with fewer k-points, on the structure relaxed from parallel spins. With the full k-points, and relaxed only where that promised a gain, the best other state lies 2.7 meV per Mn higher. The list leaves out further states, from +57 up.", "The Mn ions lie on a symmetry axis and, by a rough count from the net moment, may have their d level partly filled, and no run started from a Jahn–Teller distortion that alternates from ion to ion. So r²SCAN could have missed a gap that needs such a distortion, or an order of the orbitals or charges.", "It is a half-metal, with its gap in the minority spin."]}}